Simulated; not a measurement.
{"formula": "CuHg2GaTe4", "space_group": "I-42m", "property": "phonon spectrum", "method": {"name": "harmonic phonons by finite displacements in r²SCAN+rVV10", "program": "The DFT code for the forces and phonopy 4.13 for the interpolation, with our own scripts for the force constants and sums", "known_error": "In our tests on crystals that r²SCAN makes metals without moments, the entropy at 298 K was typically 2% from the measured one and at worst 13% too low (13 crystals), the highest optical frequency at Γ, without any longitudinal shift, typically 4% and at worst 14% (14), and the zone's boundary wasn't tested."}, "notes": ["The force constants are from frozen waves at 4 distinct wavevectors, on a superlattice that is at least 12 Å across. The softest waves were calculated again with more k-points.", "The electrons are smeared by 0.15 eV, which weakens any anomaly that comes from the Fermi surface.", "The sums over the modes are given whether or not the crystal survives to each temperature, and leave out anharmonicity, thermal expansion and the electrons' part.", "The k-points can move a metal's low modes far: in our tests a denser mesh raised one by half in one metal, and made a large imaginary one real in another.", "An instability that the Fermi surface causes between the calculated wavevectors could be missed, as could a weak one to a uniform strain.", "The Debye temperature is that of a Debye spectrum with the same mean frequency, and can lie far from the usual one, which rests on the sound waves.", "The dispersion's lines are in the reciprocal axes of the conventional cell, and run from Γ up to the wave that doubles the primitive cell. A point with * is interpolated, which is least sure for the lowest branches, and can make a real mode imaginary.", "Wavevectors q are in the reciprocal axes of the conventional cell.", "The values leave out spin–orbit coupling.", "The remaining notes are on the crystal's structure and ground state.", "r²SCAN+rVV10 puts Cu's and Ag's filled d levels too high, so such a compound's gap is typically 0.6 to 1.1 eV too narrow, and can close."], "caution": "Some of these results are doubtful; see the notes after them.", "values": {"has_imaginary_modes": false, "highest_frequency_cm-1": 202, "optical_frequencies_at_gamma_cm-1": [29, 29, 33, 43, 43, 69, 111, 115, 115, 126, 127, 127, 130, 140, 158, 159, 159, 160, 187, 194, 194], "frequencies_at_zone_boundary_cm-1": {"q = (0, 0, 1)": [19, 22, 22, 30, 30, 44, 44, 59, 68, 86, 118, 118, 126, 126, 137, 141, 147, 148, 158, 159, 159, 196, 197, 197], "q = (1/2, 1/2, 0)": [20, 23, 26, 31, 37, 43, 44, 46, 97, 98, 101, 112, 124, 126, 134, 145, 146, 148, 157, 158, 160, 188, 196, 200], "q = (1/2, 0, 1/2)": [28, 29, 32, 32, 40, 41, 61, 62, 83, 86, 104, 106, 128, 130, 137, 138, 146, 147, 153, 162, 163, 179, 200, 201]}, "dispersion_cm-1": {"(ζ, 0, 0)": {"ζ = 0": [0, 0, 0, 29, 29, 33, 43, 43, 69, 111, 115, 115, 126, 127, 127, 130, 140, 158, 159, 159, 160, 187, 194, 194], "ζ = 1/4*": [20, 23, 29, 31, 38, 41, 46, 46, 67, 106, 109, 112, 126, 128, 131, 135, 140, 154, 157, 161, 162, 182, 197, 197], "ζ = 1/2*": [27, 31, 33, 34, 36, 41, 60, 63, 80, 90, 101, 109, 127, 129, 138, 139, 144, 148, 153, 162, 163, 179, 200, 201], "ζ = 3/4*": [24, 28, 29, 32, 34, 44, 51, 61, 73, 89, 107, 115, 127, 132, 133, 143, 145, 146, 156, 161, 162, 188, 199, 200], "ζ = 1": [19, 22, 22, 30, 30, 44, 44, 59, 68, 86, 118, 118, 126, 126, 137, 141, 147, 148, 158, 159, 159, 196, 197, 197]}, "(ζ, ζ, 0)": {"ζ = 0": [0, 0, 0, 29, 29, 33, 43, 43, 69, 111, 115, 115, 126, 127, 127, 130, 140, 158, 159, 159, 160, 187, 194, 194], "ζ = 1/8*": [15, 17, 25, 31, 32, 40, 41, 43, 68, 109, 110, 115, 126, 127, 129, 134, 140, 156, 158, 159, 162, 185, 195, 196], "ζ = 1/4*": [22, 28, 32, 34, 36, 39, 39, 63, 67, 100, 108, 114, 125, 128, 132, 137, 144, 154, 155, 158, 163, 183, 197, 198], "ζ = 3/8*": [24, 24, 28, 32, 41, 42, 43, 48, 86, 98, 105, 112, 124, 127, 133, 142, 148, 148, 156, 157, 162, 185, 197, 199], "ζ = 1/2": [20, 23, 26, 31, 37, 43, 44, 46, 97, 98, 101, 112, 124, 126, 134, 145, 146, 148, 157, 158, 160, 188, 196, 200]}, "(0, 0, ζ)": {"ζ = 0": [0, 0, 0, 29, 29, 33, 43, 43, 69, 111, 115, 115, 126, 127, 127, 130, 140, 158, 159, 159, 160, 187, 194, 194], "ζ = 1/4*": [10, 10, 21, 31, 31, 31, 41, 41, 67, 109, 115, 115, 127, 127, 127, 131, 141, 158, 159, 159, 159, 188, 194, 194], "ζ = 1/2*": [17, 17, 27, 35, 35, 38, 38, 41, 64, 102, 116, 116, 127, 127, 131, 133, 144, 156, 158, 159, 159, 191, 195, 195], "ζ = 3/4*": [21, 21, 22, 32, 32, 42, 42, 58, 61, 93, 117, 117, 126, 126, 136, 137, 147, 151, 158, 159, 159, 194, 197, 197], "ζ = 1": [19, 22, 22, 30, 30, 44, 44, 59, 68, 86, 118, 118, 126, 126, 137, 141, 147, 148, 158, 159, 159, 196, 197, 197]}}, "density_of_states": {"bin_width_cm-1": 20, "percent_of_modes": [1, 21, 10, 4, 5, 9, 16, 16, 6, 10, 2]}, "mean_frequency_cm-1": 107, "mean_frequency_by_element_cm-1": {"Cu": 121, "Hg": 62, "Ga": 155, "Te": 114}, "debye_temperature_of_the_mean_frequency_K": 205, "widest_gap_cm-1": 16, "branch_groups": [{"branches": 12, "range_cm-1": [0, 118], "kinetic_energy_percent": {"Hg": 42, "Te": 40, "Cu": 11}}, {"branches": 9, "range_cm-1": [124, 163], "kinetic_energy_percent": {"Te": 70, "Cu": 19, "Hg": 11}}, {"branches": 3, "range_cm-1": [179, 202], "kinetic_energy_percent": {"Ga": 68, "Te": 31}}], "zero_point_energy_meV_per_atom": 19.9, "vibrational_free_energy_meV_per_atom": {"50 K": 18, "100 K": 9, "200 K": -22, "298 K": -65, "600 K": -242, "1000 K": -536}, "vibrational_entropy_J_per_K_mol_atoms": {"50 K": 10.6, "100 K": 22.1, "200 K": 37.3, "298 K": 46.8, "600 K": 64.0, "1000 K": 76.7}, "isochoric_heat_capacity_J_per_K_mol_atoms": {"50 K": 12.8, "100 K": 19.9, "200 K": 23.5, "298 K": 24.3, "600 K": 24.8, "1000 K": 24.9}, "isochoric_specific_heat_at_298_K_J_per_g_K": 0.186, "mean_on_site_force_constant_N_per_m": {"Cu": 63, "Hg": 68, "Ga": 113, "Te": 116}, "rms_displacement_along_one_axis_at_298_K_Å": {"Cu": 0.144, "Hg": 0.169, "Ga": 0.123, "Te": 0.123}, "rms_displacement_along_one_axis_at_0_K_Å": {"Cu": 0.054, "Hg": 0.046, "Ga": 0.047, "Te": 0.041}, "rms_displacement_by_axis_at_298_K_Å": {"Cu": {"c": 0.143, "perpendicular to c": 0.144}, "Hg": {"c": 0.159, "perpendicular to c": 0.173}, "Ga": {"c": 0.123, "perpendicular to c": 0.123}, "Te": {"c": 0.122, "perpendicular to c": 0.124}}}, "structure": {"cell": {"a": 6.214, "c": 12.686}, "sites": [["Cu", "2a", 0, 0, 0], ["Hg", "4d", 0, 0.5, 0.25], ["Ga", "2b", 0, 0, 0.5], ["Te", "8i", 0.245, 0.245, 0.1117]], "relaxed_in": "r²SCAN+rVV10", "starting_structure": "a calculated one, made by putting other elements into a structure from the Materials Project or the Crystallography Open Database and relaxing it with the learned potential PET-OMat"}, "ground_state": {"method": "r²SCAN+rVV10", "program": "dft", "energy_above_hull_meV_per_atom": 13, "magnetic_order": "none"}, "notes_on_the_results": {"notes": ["The zone's boundary is listed only where a wave doubles the cell. The softest mode there has 73% of its kinetic energy on Hg and 27% on Te. Hg moves furthest.", "It's calculated as a metal, without LO–TO splitting, so if the real crystal has a gap, the top of each band of modes may be too low.", "The remaining notes are on the crystal's structure and ground state.", "Another structure of this formula, one from Alexandria in space group I-4, lies 13 meV per atom below the crystal."]}, "run_times": {"this_property": ["r²SCAN+rVV10 single point (8 atoms, 8×8×8 k-mesh): 46 s on 4 vCPUs (AMD EPYC).", "r²SCAN+rVV10 single point, 39 runs: from 23 s (8 atoms, 1,024 k-points) to 2.9 min (16 atoms, 512 k-points) on 16 vCPUs (AMD EPYC), summing to 51 min.", "phonopy, phonon spectrum and thermal properties from given force constants (8 atoms): 1 s on 4 vCPUs (Intel Xeon).", "phonopy, phonon density of states from given force constants (8 atoms): 1 s on 4 vCPUs (Intel Xeon).", "phonopy, phonon dispersion from given force constants (8 atoms): 1 s on 4 vCPUs (Intel Xeon).", "Together these used 14 vCPU-hours."]}}